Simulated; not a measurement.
{"series": "A metal's adatom takes a ligand from the terrace and desorbs (the metal and its face: Rh on Rh(111); the element that it takes: Cl; its other ligands, which are O atoms: 0; the atoms of that element on the cell's terrace: 4)", "what_changes": "the atoms of that element that it already has", "about": "These values are gathered from the members' own records, and the series may have further members that aren't given here. A pair of members is compared in the methods that have both. The methods disagree on it if two put it in opposite orders, each by more than any stated margin, and it's otherwise too close to tell if one is within that margin. Signs are counted likewise. A percentage is null where the mean size is within the margin. Agreement between methods doesn't show that they're right.", "quantities": [{"quantity": "the barrier to the ligand's uptake, from the lowest earlier minimum, in eV", "methods_and_checks": ["Plane-wave PAW DFT on slabs in the DFT code, with no zero-point terms. A learned potential proposed the structures, r²SCAN+rVV10 converged them, and any other method is a single point on those. This sort of step hasn't been checked against measurements. In a related check of 14 measured bonds of H, O, Cl and I atoms to metals, r²SCAN+rVV10 overbound by a mean 12% (28% in the four with a halogen), where RPBE erred by 5%. The methods' agreement is therefore also counted without them. Each member's path starts from just one arrangement. So a difference of several tenths of an eV, or as much as a barrier itself, may only reflect the side from which the ligand comes, or a missed path."], "members": [{"member": "1", "note": "Its own record lists a doubt. The barrier counts from before a move of 2.2 Å to the path's start, whose own saddle wasn't located. Its path ends 0.26 eV above the lowest adsorbed product found.", "r²SCAN+rVV10": 0.05, "rev-vdW-DF2": 0.07, "RPBE": 0.06}, {"member": "2", "note": "Its own record lists a doubt.", "r²SCAN+rVV10": 0.2, "rev-vdW-DF2": 0.15, "RPBE": 0.22}], "agreement": {"margin": 0.03, "rev-vdW-DF2 against r²SCAN+rVV10": {"on_each_member's_sign": {"agree": 2, "disagree": 0}, "on_each_pair's_order": {"agree": 1, "disagree": 0}, "mean_difference": -0.015, "mean_absolute_difference_as_percent_of_the_mean_size": 28.0, "mean_absolute_difference_in_changes_between_members_as_percent_of_their_mean_size": 46.7}, "RPBE against r²SCAN+rVV10": {"on_each_member's_sign": {"agree": 2, "disagree": 0}, "on_each_pair's_order": {"agree": 1, "disagree": 0}, "mean_difference": 0.015, "mean_absolute_difference_as_percent_of_the_mean_size": 12.0, "mean_absolute_difference_in_changes_between_members_as_percent_of_their_mean_size": 6.7}}}, {"quantity": "the reaction energy of the ligand's uptake, to the lowest adsorbed product found, in eV", "methods_and_checks": ["Plane-wave PAW DFT on slabs in the DFT code, with no zero-point terms. A learned potential proposed the structures, r²SCAN+rVV10 converged them, and any other method is a single point on those. This sort of step hasn't been checked against measurements. In a related check of 14 measured bonds of H, O, Cl and I atoms to metals, r²SCAN+rVV10 overbound by a mean 12% (28% in the four with a halogen), where RPBE erred by 5%. The methods' agreement is therefore also counted without them."], "members": [{"member": "1", "note": "Its own record lists a doubt.", "r²SCAN+rVV10": -0.52, "rev-vdW-DF2": -0.47, "RPBE": -0.54}, {"member": "2", "note": "Its own record lists a doubt.", "r²SCAN+rVV10": 0.0, "rev-vdW-DF2": -0.03, "RPBE": -0.01}], "agreement": {"margin": 0.03, "rev-vdW-DF2 against r²SCAN+rVV10": {"on_each_member's_sign": {"agree": 1, "disagree": 0, "too_close_to_tell": 1}, "on_each_pair's_order": {"agree": 1, "disagree": 0}, "mean_difference": 0.01, "mean_absolute_difference_as_percent_of_the_mean_size": 15.4, "mean_absolute_difference_in_changes_between_members_as_percent_of_their_mean_size": 15.4}, "RPBE against r²SCAN+rVV10": {"on_each_member's_sign": {"agree": 1, "disagree": 0, "too_close_to_tell": 1}, "on_each_pair's_order": {"agree": 1, "disagree": 0}, "mean_difference": -0.015, "mean_absolute_difference_as_percent_of_the_mean_size": 5.8, "mean_absolute_difference_in_changes_between_members_as_percent_of_their_mean_size": 1.9}}}, {"quantity": "the desorption energy of the lowest adsorbed product found, in eV", "methods_and_checks": ["Plane-wave PAW DFT on slabs in the DFT code, with no zero-point terms. A learned potential proposed the structures, r²SCAN+rVV10 converged them, and any other method is a single point on those. This sort of step hasn't been checked against measurements. In a related check of 14 measured bonds of H, O, Cl and I atoms to metals, r²SCAN+rVV10 overbound by a mean 12% (28% in the four with a halogen), where RPBE erred by 5%. The methods' agreement is therefore also counted without them."], "members": [{"member": "1", "note": "Its own record lists a doubt.", "r²SCAN+rVV10": 4.46, "rev-vdW-DF2": 4.31, "RPBE": 2.64}, {"member": "2", "note": "Its own record lists a doubt.", "r²SCAN+rVV10": 5.16, "rev-vdW-DF2": 4.84, "RPBE": 2.77}], "agreement": {"margin": 0.03, "all methods but RPBE": {"on_each_member's_sign": {"agree": 2, "disagree": 0}, "on_each_pair's_order": {"agree": 1, "disagree": 0}}, "all methods": {"on_each_member's_sign": {"agree": 2, "disagree": 0}, "on_each_pair's_order": {"agree": 1, "disagree": 0}}, "rev-vdW-DF2 against r²SCAN+rVV10": {"on_each_member's_sign": {"agree": 2, "disagree": 0}, "on_each_pair's_order": {"agree": 1, "disagree": 0}, "mean_difference": -0.235, "mean_absolute_difference_as_percent_of_the_mean_size": 4.9, "mean_absolute_difference_in_changes_between_members_as_percent_of_their_mean_size": 24.3}, "RPBE against r²SCAN+rVV10": {"on_each_member's_sign": {"agree": 2, "disagree": 0}, "on_each_pair's_order": {"agree": 1, "disagree": 0}, "mean_difference": -2.1, "mean_absolute_difference_as_percent_of_the_mean_size": 43.8, "mean_absolute_difference_in_changes_between_members_as_percent_of_their_mean_size": 81.4}}}, {"quantity": "the reaction energy, to the product in the gas, in eV", "methods_and_checks": ["Plane-wave PAW DFT on slabs in the DFT code, with no zero-point terms. A learned potential proposed the structures, r²SCAN+rVV10 converged them, and any other method is a single point on those. This sort of step hasn't been checked against measurements. In a related check of 14 measured bonds of H, O, Cl and I atoms to metals, r²SCAN+rVV10 overbound by a mean 12% (28% in the four with a halogen), where RPBE erred by 5%. The methods' agreement is therefore also counted without them."], "members": [{"member": "1", "note": "Its own record lists a doubt.", "r²SCAN+rVV10": 3.94, "rev-vdW-DF2": 3.85, "RPBE": 2.1}, {"member": "2", "note": "Its own record lists a doubt.", "r²SCAN+rVV10": 5.16, "rev-vdW-DF2": 4.81, "RPBE": 2.76}], "agreement": {"margin": 0.03, "all methods but RPBE": {"on_each_member's_sign": {"agree": 2, "disagree": 0}, "on_each_pair's_order": {"agree": 1, "disagree": 0}}, "all methods": {"on_each_member's_sign": {"agree": 2, "disagree": 0}, "on_each_pair's_order": {"agree": 1, "disagree": 0}}, "rev-vdW-DF2 against r²SCAN+rVV10": {"on_each_member's_sign": {"agree": 2, "disagree": 0}, "on_each_pair's_order": {"agree": 1, "disagree": 0}, "mean_difference": -0.22, "mean_absolute_difference_as_percent_of_the_mean_size": 4.8, "mean_absolute_difference_in_changes_between_members_as_percent_of_their_mean_size": 21.3}, "RPBE against r²SCAN+rVV10": {"on_each_member's_sign": {"agree": 2, "disagree": 0}, "on_each_pair's_order": {"agree": 1, "disagree": 0}, "mean_difference": -2.12, "mean_absolute_difference_as_percent_of_the_mean_size": 46.6, "mean_absolute_difference_in_changes_between_members_as_percent_of_their_mean_size": 45.9}}}]}